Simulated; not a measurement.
{"material": "amorphous SiO₂/largely crystalline HfO₂ with an oxide layer of 50% Lu and 50% Mg", "family": "dipole layers between amorphous silica and largely crystalline hafnia", "design": {"dopant": "Mg", "codopant": "Lu", "share": 50}, "added_cations_1e14_per_cm2": {"Lu": 3.63, "Mg": 3.63}, "method": "Learned potentials made this structure. NEP89 quenched the two films, and PET-MAD relaxed them, and then, with every mass set to 25 u, melted the middle of the stack at 5000 K, held it at 3200 K for 4.5 ps, cooled it to 1400 K in 9 ps and then to 100 K, and relaxed it. r²SCAN at 500 eV (PAW, Γ point, dipole correction) then relaxed it for up to 12 steps, towards 0.12 eV/Å. Atoms tagged 0 stayed where the potentials put them, and those tagged 2 moved as one body. The undoped stacks' and crystalline oxides' values were calculated beforehand in the DFT code, with the same PAW files. A threshold shift is the vacuum step of a blank, which is the same stack with a layer of HfO₂, less this stack's.", "check_against_measurements": "This method missed its check: for six elements, differences between mean shifts were 0.32 V off, where 0.25 was allowed and predicting no change gives 0.44. That supports a large change's direction, and not its size. The other quantities are unchecked. No measured shift was compared for Lu.", "limits": "There is no silicon channel, gate metal or fixed charge, and the layer was put at the interface by hand. The potentials have no explicit long-range electrostatics. PET-MAD's energies favour large dipoles more than r²SCAN's do, so it probably exaggerates differences between layers. The slab's free faces can set its gap. The melt's height is fixed by an assumed volume for each oxide, which the added thickness mostly repeats.", "note": "This is one small glass. Its step scatters from glass to glass by 0.6 to 1.2 V, depending on the layer, so only the mean of many is a prediction. A state's shares are as the DFT code divides it among the atoms, and another division would give other shares.", "zero_of_the_shifts": "The blank only adds HfO₂ to HfO₂, which should shift nothing, yet its vacuum step lies 0.26 ± 0.05 V from that of the stack with no layer, for an unknown cause. So the zero of these shifts is unsure by about that much, and those from the blank were mostly more negative than the measured ones.", "threshold_shift_of_all_cells_V": {"mean": -0.289, "standard_error": 0.077, "cells": 128, "mean_from_the_stack_with_no_layer": -0.025}, "r2SCAN": {"vacuum_step_hafnia_less_silica_eV": -1.519, "slab_gap_eV": 3.938, "highest_filled_state_shares": {"Si": 0.02, "O": 0.92, "Hf": 0.01, "Lu": 0.06, "Mg": 0.0}, "lowest_empty_state_shares": {"Si": 0.0, "O": 0.4, "Hf": 0.6, "Lu": 0.0, "Mg": 0.0}, "threshold_shift_V": -0.564, "largest_force_left_eV_per_angstrom": 0.116, "dopants": {"Lu": {"effective_coordination_number": 5.53, "oxygen_bond_angstrom": 2.202, "share_of_its_oxygens_on_Si": 0.75, "share_of_its_oxygens_on_Hf": 0.31}, "Mg": {"effective_coordination_number": 4.22, "oxygen_bond_angstrom": 2.017, "share_of_its_oxygens_on_Si": 0.73, "share_of_its_oxygens_on_Hf": 0.47}}, "Si_O_Si_bridges": 37, "oxygens_on_one_Si": 22, "O_O_bonds": 0}, "structure_from_the_learned_potentials": {"cell_angstrom": [10.5, 10.5, 29.0], "elements": "Si Si Si O O Si O Si O O O O O Si O Si O Si O O O Si O O Si O O O O O Si Si Si O Si Si O Si O O O O Si O Si O O O O O Si Si O O O Si Si O O O Si O O Si O O O O O O O O Hf O O O Hf O O O O O O O O O O O Hf Hf O O O O Hf O Hf Hf Hf Hf Hf O O O O Hf O Hf O Hf Hf O O O O Hf O O Hf O Hf Hf Hf O O Hf Hf O Hf Hf O O O O Hf O O O O O O O O O O O Lu Lu O Lu O O O O Lu O O Mg Mg Mg Mg O", "tags": "100000100111101010100010000011111100110000011010001111111110111101101000122212212212222111111221112121211212122211211122211221112212212111221221111111111111111111", "positions_angstrom": [[6.803, 6.405, 16.581], [4.351, 6.326, 9.055], [2.448, 8.462, 8.206], [2.838, 4.144, 6.366], [7.627, 9.33, 5.509], [5.653, 1.527, 7.956], [5.028, 0.888, 9.264], [7.677, 0.293, 6.203], [6.146, 0.677, 6.636], [7.056, 2.996, 14.162], [6.981, 5.005, 12.221], [3.922, 6.293, 10.645], [4.846, 3.356, 15.483], [7.079, 5.138, 6.309], [9.132, 6.102, 12.604], [1.261, 4.443, 6.616], [2.336, 4.286, 10.522], [0.442, 7.311, 6.557], [5.498, 9.4, 10.75], [1.574, 8.473, 6.823], [0.241, 3.421, 5.815], [9.214, 2.897, 6.131], [0.151, 0.528, 11.523], [8.537, 1.519, 5.472], [8.112, 7.9, 6.139], [5.745, 7.101, 8.897], [7.882, 7.853, 7.76], [10.353, 6.924, 8.008], [0.035, 3.242, 10.531], [9.478, 9.921, 14.433], [0.16, 7.392, 9.509], [9.773, 9.594, 11.36], [7.731, 6.368, 11.808], [0.325, 5.963, 10.324], [7.291, 6.694, 8.749], [4.309, 4.074, 7.045], [2.944, 2.707, 16.979], [6.616, 9.313, 11.966], [3.362, 9.729, 8.554], [4.557, 2.524, 7.357], [8.149, 4.062, 5.747], [8.451, 0.153, 7.621], [8.473, 1.536, 8.489], [7.988, 6.463, 10.177], [4.207, 10.244, 10.033], [7.405, 5.312, 7.9], [1.54, 8.216, 9.533], [3.285, 7.091, 8.121], [7.002, 2.208, 8.559], [9.685, 7.836, 5.704], [3.649, 2.222, 15.536], [9.801, 1.91, 11.111], [6.596, 6.078, 15.041], [9.683, 8.533, 10.13], [8.846, 2.299, 12.313], [10.275, 3.568, 15.864], [3.094, 5.25, 11.599], [9.014, 1.191, 9.916], [1.995, 5.794, 12.686], [4.376, 4.826, 8.479], [0.309, 9.184, 14.058], [6.304, 10.22, 13.24], [0.158, 8.71, 12.436], [0.889, 4.454, 9.845], [0.984, 4.418, 8.236], [3.221, 0.191, 11.188], [3.965, 4.396, 12.646], [9.368, 2.627, 7.729], [8.223, 9.898, 11.722], [7.318, 6.586, 5.574], [1.026, 5.926, 5.978], [5.529, 4.662, 6.119], [1.294, 10.075, 19.281], [3.838, 6.419, 21.705], [6.326, 1.173, 23.464], [3.839, 9.919, 21.707], [6.635, 3.205, 19.5], [6.368, 6.42, 21.508], [1.121, 6.415, 21.528], [5.128, 4.618, 19.894], [6.325, 4.671, 23.462], [3.526, 1.166, 23.525], [8.03, 1.176, 16.068], [8.766, 8.167, 23.528], [1.08, 4.666, 23.485], [6.326, 8.176, 23.458], [9.095, 2.912, 21.713], [5.339, 2.823, 17.94], [6.672, 9.618, 19.458], [3.99, 8.374, 17.994], [5.112, 8.146, 19.888], [10.399, 7.912, 19.864], [7.626, 7.748, 19.547], [6.368, 9.926, 21.504], [2.377, 6.417, 23.108], [7.696, 5.072, 19.558], [1.777, 6.356, 19.506], [9.152, 6.481, 19.006], [10.213, 1.164, 22.008], [9.258, 1.013, 17.623], [7.618, 9.918, 23.092], [8.299, 6.599, 17.194], [1.122, 9.918, 21.527], [2.45, 1.461, 19.452], [0.002, 4.827, 19.845], [2.377, 2.915, 23.108], [0.779, 4.773, 15.327], [10.21, 4.664, 22.01], [0.558, 7.642, 14.625], [7.618, 6.417, 23.095], [2.377, 9.917, 23.108], [9.095, 9.915, 21.711], [0.656, 6.445, 17.817], [10.416, 1.222, 19.759], [6.37, 2.916, 21.505], [1.028, 2.981, 19.284], [0.123, 2.858, 17.344], [8.777, 4.215, 15.894], [7.618, 2.914, 23.094], [3.526, 8.167, 23.524], [4.957, 4.669, 21.989], [3.989, 4.482, 17.472], [6.055, 6.364, 19.328], [1.122, 2.911, 21.526], [3.841, 2.918, 21.709], [1.56, 6.606, 16.058], [4.138, 1.169, 18.254], [3.179, 5.372, 15.828], [4.956, 8.171, 21.986], [4.958, 1.169, 21.988], [5.483, 1.212, 19.886], [1.081, 8.168, 23.485], [8.764, 4.664, 23.526], [2.866, 10.1, 17.977], [10.211, 8.167, 22.01], [8.29, 10.284, 18.729], [8.042, 2.567, 18.321], [0.43, 10.314, 17.462], [1.082, 1.168, 23.485], [8.768, 1.163, 23.527], [2.8, 8.147, 16.346], [9.096, 6.416, 21.716], [3.524, 4.668, 23.523], [4.02, 0.728, 15.978], [2.426, 8.263, 19.467], [2.457, 4.37, 18.969], [5.67, 4.612, 13.812], [8.005, 0.844, 13.912], [3.727, 6.352, 18.42], [8.764, 4.055, 13.555], [6.1, 5.099, 17.409], [10.184, 2.619, 14.561], [5.345, 9.997, 18.012], [6.91, 7.711, 12.214], [7.012, 3.04, 16.343], [2.766, 2.325, 14.186], [1.659, 10.055, 14.233], [2.484, 0.732, 12.867], [2.411, 4.326, 14.117], [0.386, 6.77, 12.715], [2.234, 10.088, 16.111], [5.875, 7.52, 17.37]]}, "structure_after_r2SCAN": {"cell_angstrom": [10.5, 10.5, 29.0], "elements": "Si Si Si O O Si O Si O O O O O Si O Si O Si O O O Si O O Si O O O O O Si Si Si O Si Si O Si O O O O Si O Si O O O O O Si Si O O O Si Si O O O Si O O Si O O O O O O O O Hf O O O Hf O O O O O O O O O O O Hf Hf O O O O Hf O Hf Hf Hf Hf Hf O O O O Hf O Hf O Hf Hf O O O O Hf O O Hf O Hf Hf Hf O O Hf Hf O Hf Hf O O O O Hf O O O O O O O O O O O Lu Lu O Lu O O O O Lu O O Mg Mg Mg Mg O", "tags": "100000100111101010100010000011111100110000011010001111111110111101101000122212212212222111111221112121211212122211211122211221112212212111221221111111111111111111", "positions_angstrom": [[6.671, 6.297, 16.424], [4.351, 6.326, 9.055], [2.448, 8.462, 8.206], [2.838, 4.144, 6.366], [7.627, 9.33, 5.509], [5.653, 1.527, 7.956], [5.024, 0.896, 9.268], [7.677, 0.293, 6.203], [6.146, 0.677, 6.636], [6.94, 2.912, 14.059], [6.852, 4.976, 12.117], [3.908, 6.283, 10.642], [4.679, 3.2, 15.338], [7.079, 5.138, 6.309], [9.024, 6.032, 12.588], [1.261, 4.443, 6.616], [2.289, 4.297, 10.463], [0.442, 7.311, 6.557], [5.408, 9.368, 10.712], [1.574, 8.473, 6.823], [0.241, 3.421, 5.815], [9.214, 2.897, 6.131], [0.096, 0.539, 11.576], [8.537, 1.519, 5.472], [8.112, 7.9, 6.139], [5.745, 7.101, 8.897], [7.882, 7.853, 7.76], [10.353, 6.924, 8.008], [-0.016, 3.277, 10.54], [9.264, 9.745, 14.379], [0.14, 7.434, 9.491], [9.677, 9.617, 11.284], [7.642, 6.332, 11.777], [0.28, 6.002, 10.329], [7.291, 6.694, 8.749], [4.309, 4.074, 7.045], [2.783, 2.582, 16.845], [6.53, 9.283, 11.913], [3.362, 9.729, 8.554], [4.557, 2.524, 7.357], [8.149, 4.062, 5.747], [8.451, 0.153, 7.621], [8.473, 1.536, 8.489], [8.0, 6.475, 10.169], [4.16, 10.26, 10.012], [7.405, 5.312, 7.9], [1.541, 8.216, 9.535], [3.285, 7.091, 8.121], [7.002, 2.208, 8.559], [9.685, 7.836, 5.704], [3.463, 2.082, 15.394], [9.765, 1.926, 11.095], [6.494, 5.972, 14.882], [9.658, 8.623, 9.999], [8.718, 2.304, 12.205], [10.138, 3.404, 15.749], [3.038, 5.239, 11.552], [9.083, 1.148, 9.875], [1.938, 5.785, 12.632], [4.376, 4.826, 8.479], [0.111, 9.057, 13.981], [6.223, 10.174, 13.191], [-0.004, 8.651, 12.336], [0.834, 4.482, 9.832], [0.984, 4.418, 8.236], [3.132, 0.194, 11.133], [3.84, 4.292, 12.566], [9.368, 2.627, 7.729], [8.121, 9.901, 11.619], [7.318, 6.586, 5.574], [1.026, 5.926, 5.978], [5.529, 4.662, 6.119], [1.106, 9.863, 19.13], [3.685, 6.283, 21.538], [6.172, 1.036, 23.297], [3.685, 9.782, 21.54], [6.492, 3.072, 19.347], [6.214, 6.283, 21.341], [0.967, 6.279, 21.362], [4.985, 4.483, 19.73], [6.171, 4.534, 23.295], [3.372, 1.029, 23.358], [7.84, 1.045, 15.972], [8.612, 8.03, 23.361], [0.926, 4.529, 23.318], [6.172, 8.039, 23.291], [8.941, 2.776, 21.546], [5.195, 2.683, 17.796], [6.487, 9.49, 19.286], [3.83, 8.223, 17.827], [4.955, 8.014, 19.724], [10.241, 7.842, 19.7], [7.466, 7.617, 19.387], [6.214, 9.79, 21.337], [2.224, 6.28, 22.941], [7.554, 4.944, 19.378], [1.649, 6.175, 19.345], [9.004, 6.375, 18.852], [10.059, 1.028, 21.841], [9.1, 0.855, 17.496], [7.465, 9.781, 22.925], [8.159, 6.498, 17.046], [0.968, 9.781, 21.36], [2.287, 1.309, 19.305], [-0.131, 4.695, 19.69], [2.223, 2.778, 22.941], [0.623, 4.605, 15.16], [10.056, 4.527, 21.843], [0.385, 7.508, 14.494], [7.464, 6.28, 22.928], [2.223, 9.78, 22.942], [8.941, 9.778, 21.544], [0.521, 6.312, 17.666], [10.251, 1.068, 19.603], [6.216, 2.779, 21.338], [0.892, 2.816, 19.14], [0.0, 2.69, 17.21], [8.655, 4.084, 15.812], [7.464, 2.777, 22.927], [3.372, 8.03, 23.357], [4.803, 4.532, 21.822], [3.85, 4.344, 17.329], [5.913, 6.233, 19.162], [0.969, 2.774, 21.359], [3.687, 2.781, 21.542], [1.393, 6.461, 15.897], [3.96, 1.024, 18.098], [3.029, 5.242, 15.692], [4.802, 8.034, 21.819], [4.804, 1.032, 21.821], [5.326, 1.058, 19.723], [0.928, 8.031, 23.318], [8.61, 4.527, 23.359], [2.696, 9.94, 17.865], [10.057, 8.03, 21.843], [8.128, 10.116, 18.573], [7.917, 2.421, 18.211], [0.265, 10.14, 17.312], [0.928, 1.032, 23.318], [8.614, 1.026, 23.36], [2.617, 7.996, 16.208], [8.942, 6.28, 21.549], [3.371, 4.532, 23.356], [3.802, 0.586, 15.848], [2.275, 8.085, 19.312], [2.32, 4.21, 18.827], [5.55, 4.489, 13.702], [7.924, 0.799, 13.819], [3.598, 6.199, 18.28], [8.645, 4.02, 13.505], [5.967, 4.973, 17.232], [9.985, 2.426, 14.469], [5.17, 9.857, 17.837], [6.844, 7.691, 12.156], [6.862, 2.912, 16.224], [2.558, 2.218, 14.063], [1.442, 9.95, 14.15], [2.193, 0.635, 12.748], [2.291, 4.22, 13.994], [0.289, 6.702, 12.557], [2.038, 9.948, 16.004], [5.721, 7.391, 17.207]]}, "run_times": ["melt and quench of 2 cells with the learned potential PET-MAD, 64 runs (162 atoms): 2,270 to 4,951 s each on 4 vCPUs (AMD EPYC, Intel Xeon).", "r²SCAN relaxation, 128 runs (162 atoms): 87 to 965 s each on 16 vCPUs (AMD EPYC, Intel Xeon).", "HSE06 single point, 4 runs (162 atoms): 624 to 1,263 s each on 16 vCPUs (AMD EPYC, Intel Xeon)."]}